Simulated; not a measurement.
{"formula": "InSe3", "space_group": "P1", "property": "band gap", "method": {"name": "HSE06, without phonons or spin–orbit coupling, but for the values that name the coupling", "program": "dft", "known_error": "In our tests on 150 semiconductors to which it gave 1 to 4 eV, HSE06 missed the measured gap by 0.3 eV on average, and was up to about 1 eV too narrow in ionic ones."}, "notes": ["HSE06's band edges were sought on its k-mesh, at points where the ground state's bands lie at or near their edges, and where its own levels pointed to a narrower gap. So a place that symmetry doesn't fix is usually taken from those bands, and is only rough.", "In our tests on 16 gaps under 4 eV, HSE06 with the coupling was 0.2 eV narrower than measured on average, and it can be 1 eV narrower in an ionic crystal.", "Coordinates of k are in the reciprocal axes of the conventional cell."], "structure": {"cell": {"a": 4.08, "b": 6.962, "c": 8.953, "alpha": 69.69, "beta": 78.94, "gamma": 77.81}, "sites": [["In", "1a", 0, 0, 0], ["In", "1a", 0.4384, 0.7102, 0.3878], ["Se", "1a", 0.03, 0.6368, 0.2178], ["Se", "1a", 0.0359, 0.0206, 0.7051], ["Se", "1a", 0.2864, 0.4695, 0.6763], ["Se", "1a", 0.3289, 0.1021, 0.3473], ["Se", "1a", 0.3964, 0.2156, 0.0603], ["Se", "1a", 0.8138, 0.7211, 0.724]], "relaxed_in": "r²SCAN+rVV10", "starting_structure": "a calculated one from the Alexandria database"}, "values": {"band_gap_eV": 1.45, "gap_type": "indirect", "valence_top_at": "near k = (0.02, 0.41, −0.25)", "conduction_bottom_at": "near k = (−0.01, 0.01, 0.31)", "least_direct_gap_eV": 1.54, "least_direct_gap_at": "near k = (−0.01, 0.01, 0.31)", "band_gap_with_spin_orbit_eV": 1.39}, "ground_state": {"method": "r²SCAN+rVV10", "program": "dft", "energy_above_hull_meV_per_atom": 63, "band_gap_eV": 0.9, "magnetic_order": "none"}, "notes_on_the_results": {"notes": ["The gap with spin–orbit coupling is HSE06's, less the 0.06 eV that the coupling takes from the gap in r²SCAN on this structure."]}, "run_times": {"this_property": ["HSE06 single point with band energies (8 atoms, 84 k-points, bands at 5 k-points): 49 s on 16 vCPUs (AMD EPYC).", "r²SCAN single point, 2 runs (8 atoms): 11 s (48 k-points) and 47 s (160 k-points) on 4 vCPUs (Intel Xeon).", "r²SCAN single point with band energies, 3 runs (8 atoms, 48 k-points): from 12 s (bands at 47 k-points) to 39 s (bands at 153 k-points) on 4 vCPUs, summing to 78 s.", "r²SCAN+SOC single point with band energies (8 atoms, 48 k-points, with a search for the band edges over many further k-points): 48 s on 16 vCPUs (AMD EPYC).", "Together these used 35 vCPU-minutes.", "Of these, the runs added for a study of the band edges with spin–orbit coupling (methods run: r²SCAN, r²SCAN+SOC) used 22 vCPU-minutes.", "A calculation may also rest on runs that weren't added for it."]}}